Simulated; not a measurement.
{"formula": "LiPb2PtO6", "space_group": "P2_1/c", "property": "relaxed structure and formation energy", "method": {"name": "r²SCAN", "program": "dft", "known_error": "On oxides and halides in our tests, it missed measured formation enthalpies by 0.07 eV per atom and volumes by 1% on average. Its competing phases and elements may have used any of our builds. Put on one zero, their energies agreed within 0.13 meV per atom in nine of ten, but about one magnetic run in fifty ended in another state."}, "notes": ["A learned potential took the relaxation's first steps, and DFT finished it. No distortion of lower symmetry was looked for, except any that an order of spins or orbitals brings, so the crystal may be unstable against one.", "The values with spin–orbit coupling rest on a further run, with no atom moved. All the others leave it out. In our tests on four compounds of Pb, formation energies lay 0.12 eV per atom below measured enthalpies on average without the coupling, and 0.03 below with it.", "The hull is built from a list of measured and predicted phases of these elements, in the same method. Most of those were relaxed by a learned potential and then loosely by DFT, which in a few left the potential's cell as it was.", "In our tests the cohesive energies of 22 transition metals missed by 0.4 eV per atom on average, and a compound carries its elements' errors in proportion.", "Without spin–orbit coupling, which lowers free atoms of Tl, Pb, Bi and Po, the cohesive energy is too high.", "The states at the Fermi level are averaged over about 0.1 eV.", "A label such as O1 counts that element's sites, in the structure's order.", "The formation energy is relative to bcc Li, fcc Pb, fcc Pt and O₂ molecules.", "Our list of phases has no other structure of this formula, so none was compared."], "values": {"formation_energy_eV_per_atom": -1.112, "energy_above_hull_meV_per_atom": 14, "cohesive_energy_eV_per_atom": 4.11, "band_gap_eV": 0.0, "states_at_fermi_level_per_eV_per_atom": 0.23, "unenhanced_sommerfeld_coefficient_mJ_per_K2_per_mol_of_atoms": 0.54, "density_g_per_cm3": 9.73, "volume_Å3_per_atom": 12.15, "magnetic_order": "none", "formation_energy_with_spin_orbit_eV_per_atom": -1.067, "band_gap_with_spin_orbit_eV": 0.0, "states_at_fermi_level_with_spin_orbit_per_eV_per_atom": 0.23, "dimensions_of_bonding": 3, "is_polar": false, "nearest_neighbours_Å": {"Pt–O": 1.99, "Li–O": 2.07, "Pb–O": 2.25}, "neighbours": {"Li": "6 O (2 at 2.07, 2 at 2.14 and 2 at 2.36 Å) [LiO₆ octahedron, uneven bonds, angles 84 to 96°]", "Pb": "7 O (6 at 2.25 to 2.51 and 1 at 2.84 Å) [1 more O at 3.16 Å]", "Pt": "6 O at 1.99 Å [PtO₆ octahedron, angles 86 to 94°]", "O1": "1 Pt at 1.99 Å, 1 Li at 2.07 Å and 3 Pb (1 at 2.29, 1 at 2.51 and 1 at 2.84 Å)", "O2": "1 Pt at 1.99 Å, 1 Li at 2.14 Å and 2 Pb at 2.27 and 2.40 Å", "O3": "1 Pt at 1.99 Å, 2 Pb at 2.25 and 2.30 Å and 1 Li at 2.36 Å"}, "shortest_distances_of_other_pairs_Å": {"Li–Pb": 3.16, "Pb–Pt": 3.26, "Pb–Pb": 3.67, "Li–Pt": 3.88}, "lowest_mixture_of_other_formulas": [{"formula": "Li2PtO3", "space_group": "C2", "share_of_atoms": 0.3, "formation_energy_eV_per_atom": -1.495, "structure_is_from": "the Materials Project"}, {"formula": "PbO2", "space_group": "P4_2/mnm", "share_of_atoms": 0.263, "formation_energy_eV_per_atom": -0.964, "structure_is_from": "the Materials Project"}, {"formula": "Pb3Pt4O14", "space_group": "R-3m", "share_of_atoms": 0.263, "formation_energy_eV_per_atom": -0.84, "structure_is_from": "our own calculations"}, {"formula": "Pb3O4", "space_group": "P4_2/mbc", "share_of_atoms": 0.175, "formation_energy_eV_per_atom": -1.166, "structure_is_from": "the Materials Project"}], "energy_above_that_mixture_meV_per_atom": 14}, "structure": {"cell": {"a": 5.414, "b": 5.546, "c": 9.581, "beta": 122.34}, "sites": [["Li", "2a", 0, 0, 0], ["Pb", "4e", 0.2123, 0.0523, 0.7405], ["Pt", "2d", 0.5, 0, 0.5], ["O", "4e", 0.1536, 0.2008, 0.441], ["O", "4e", 0.2288, 0.7198, 0.4221], ["O", "4e", 0.4024, 0.0669, 0.2714]], "relaxed_in": "r²SCAN", "before_relaxation": {"source": "a calculated one from the Alexandria database", "space_group": "P2_1/c", "cell": {"a": 5.483, "b": 5.615, "c": 9.813, "beta": 122.04}, "sites": [["Li", "2a", 0, 0, 0], ["Pb", "4e", 0.2103, 0.0507, 0.7409], ["Pt", "2d", 0.5, 0, 0.5], ["O", "4e", 0.1559, 0.2047, 0.439], ["O", "4e", 0.2249, 0.7229, 0.4203], ["O", "4e", 0.4084, 0.0693, 0.2753]]}}, "notes_on_the_results": {"notes": ["Through its 6 O, Li shares faces with 2 Pb, edges with 2 Pb, and corners with 4 Pb and 6 Pt. Through its 7 O, Pb shares a face with 1 Li, edges with 1 Li, 3 Pb and 3 Pt, and corners with 2 Li, 4 Pb and 1 Pt. Through its 6 O, Pt shares edges with 6 Pb, and corners with 6 Li and 2 Pb.", "The relaxed crystal is itself among the listed phases, one from Alexandria.", "No lower state came from starting with parallel spins.", "Its electrons could fill whole bands, but these overlap the next by at least 1.07 eV."]}, "run_times": {"relaxation_and_ground_state": ["The learned potential PET-MAD, first guess at the structure, which DFT may not use (20 atoms): 9 s on 4 vCPUs (AMD EPYC).", "r²SCAN single point, 2 runs (20 atoms): 16 s (72 k-points, light settings) and 30 s (36 k-points, spin-polarised) on 4 vCPUs (Intel Xeon).", "r²SCAN single point, 3 runs (20 atoms): from 7 s (72 k-points, spin-polarised, light settings) to 16 s (360 k-points) on 16 vCPUs, summing to 37 s.", "r²SCAN relaxation (20 atoms, 168 k-points, 6 steps): 14 s on 16 vCPUs (Intel Xeon).", "r²SCAN single point with band energies (20 atoms, 200 k-points, bands at 261 k-points): 25 s on 16 vCPUs (Intel Xeon).", "r²SCAN single point with density of states (20 atoms, 72 k-points, 576-point k-mesh for the density of states): 25 s on 16 vCPUs (AMD EPYC).", "r²SCAN+SOC single point with density of states (20 atoms, 72 k-points, 576-point k-mesh for the density of states): 2.2 min on 16 vCPUs (Intel Xeon).", "Together these used 66 vCPU-minutes."]}}